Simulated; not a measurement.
{"formula": "Ni2HfAl", "space_group": "Fm-3m", "property": "relaxed structure and ground state", "method": {"name": "BLYP", "program": "dft", "in_general": "The crystal is relaxed with density functional theory in a plane-wave PAW code, using BLYP, a GGA functional, with spin. DFT starts from a learned potential's guess (PET-MAD or PET-OMat) where that lies near the starting structure, and from the starting structure too where the guess goes far. A few collinear magnetic orders are tried wherever a moment survives, and the relaxation keeps the starting symmetry unless such an order lowers it. All this is at 0 K, for perfectly ordered crystals, without zero-point energy, spin–orbit coupling, a Hubbard U or long-range dispersion forces."}, "values": {"volume_Å3_per_atom": 14.65, "density_g_per_cm3": 9.15, "formation_energy_eV_per_atom": -0.631, "band_gap_eV": 0.0, "magnetic_order": "none"}, "structure": {"cell": {"a": 6.166}, "sites": [["Ni", "8c", 0.25, 0.25, 0.25], ["Hf", "4a", 0, 0, 0], ["Al", "4b", 0.5, 0.5, 0.5]], "relaxed_in": "BLYP", "starting_structure": "a calculated one from the Materials Project", "before_relaxation": {"space_group": "Fm-3m", "cell": {"a": 6.03}, "sites": [["Ni", "8c", 0.25, 0.25, 0.25], ["Hf", "4a", 0, 0, 0], ["Al", "4b", 0.5, 0.5, 0.5]]}}, "notes_on_the_results": {"notes": ["Relaxed Ni₂HfAl: space group Fm-3m, 4 atoms in the primitive cell, 14.65 Å³ per atom, 9.15 g/cm³", "Neighbours: Ni has 4 Hf at 2.67 Å, 4 Al at 2.67 Å and 6 Ni at 3.08 Å. Hf has 8 Ni at 2.67 Å and 6 Al at 3.08 Å. Al has 8 Ni at 2.67 Å and 6 Hf at 3.08 Å.", "Formation energy: −0.631 eV per atom, from ferromagnetic fcc Ni (space group Fm-3m), hcp Hf (space group P6_3/mmc) and fcc Al (space group Fm-3m).", "Magnetism: no moments. No lower state came from starting with parallel or opposed spins.", "Band gap (BLYP): none, so it is a metal. The density of states at the Fermi level, averaged over about 0.1 eV, is 0.73 per eV per atom."]}, "run_times": {"this_calculation": ["BLYP single point, 15 runs: from 3 s (4 atoms, 6×6×6 k-mesh, spin-polarised) to 6 s (8 atoms, 256 k-points, spin-polarised, light settings) on 4 vCPUs (AMD EPYC), summing to 64 s.", "BLYP relaxation, 2 runs (4 atoms): 4 s (9×9×9 k-mesh, 6 steps) and 7 s (15×15×15 k-mesh, 4 steps) on 4 vCPUs (AMD EPYC).", "BLYP single point with band energies (4 atoms, 9×9×9 k-mesh, bands at 132 k-points): 4 s on 4 vCPUs (AMD EPYC).", "Together these used 5.3 vCPU-minutes."]}}